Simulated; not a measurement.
{"formula": "TaNb5W2", "space_group": "I4/mmm", "property": "orbital make-up of the electronic states", "method": {"name": "r²SCAN, with Löwdin's projections of the states", "program": "our DFT code", "known_error": "In our tests on 61 crystals, our DFT code and VASP agreed within 0.05 eV on a centre and 1 point on a share nine times in ten, but another choice of orbitals often changes a share by 10 to 60% of itself, and typically moves a centre by 0.1 eV, or by 0.3 for an early metal's d and 0.7 for a metal's p."}, "notes": ["Our DFT code projects the states on free atoms' orbitals, made orthogonal by Löwdin's method, and our own script averages over energy, so counts and shares are approximate.", "A shell's centre is the mean energy of the middle 80% of its filled states, over all its element's atoms, and its marks are the means around their 10% and 90% points. Its count includes its share of the bonds, so a formally empty shell has one too.", "Energies are from the Fermi level, and states are counted down to −17 eV. A shell may have gaps between its marks, so its centre is a mean and needn't be a level. Weight in a distant band can pull a mark far out, and the centre too.", "Densities of states are of both spins, and are converged to about 5%, except beside narrow peaks and in dips. Those at the Fermi level are averaged over about 0.1 eV, so beside a steep edge they take in its tail.", "The rest of the states lies in shells that aren't named, such as most elements' outer s, or in no orbital, as between the atoms. Most metals' empty p shells aren't projected on, so their neighbours' counts and shares take in part of that weight.", "These states are calculated without spin–orbit coupling, which would split Ta 5d and W 5d."], "values": {"filled_shells": {"Ta 5d": {"electrons_per_atom": 3.9, "centre_eV": -1.64, "lower_mark_eV": -3.4, "upper_mark_eV": -0.3}, "Nb 4d": {"electrons_per_atom": 4.3, "centre_eV": -1.83, "lower_mark_eV": -3.8, "upper_mark_eV": -0.4}, "W 5d": {"electrons_per_atom": 4.9, "centre_eV": -1.96, "lower_mark_eV": -3.7, "upper_mark_eV": -0.4}}, "states_at_the_fermi_level_per_eV_per_atom": 1.07, "mean_states_per_eV_per_atom_in_ranges_from_the_fermi_level": {"−1.5 to 0 eV": 1.34, "−0.3 to 0 eV": 1.29, "0 to 0.3 eV": 0.85, "0 to 1.5 eV": 0.51}, "shares_at_the_fermi_level_percent": {"Nb 4d": 54, "W 5d": 20, "Ta 5d": 12, "the rest": 14}, "states_at_the_fermi_level_per_eV_per_atom_of_its_element": {"Ta 5d": 1.01, "Nb 4d": 0.92, "W 5d": 0.87}}, "structure": {"cell": {"a": 4.604, "c": 13.138}, "sites": [["Ta", "2a", 0, 0, 0], ["Nb", "2b", 0, 0, 0.5], ["Nb", "8g", 0, 0.5, 0.129], ["W", "4e", 0, 0, 0.2488]], "relaxed_in": "r²SCAN", "starting_structure": "a calculated one from the Alexandria database"}, "ground_state": {"method": "r²SCAN", "program": "our DFT code", "energy_above_hull_meV_per_atom": 31, "magnetic_order": "none"}, "notes_on_the_results": {"notes": ["Within 1.5 eV of the Fermi level the density of states, per eV and atom and averaged over about 0.1 eV, is highest (1.79) at −0.45 eV. It stays above half of that from −2.12 to +0.13 eV, which reaches beyond those 1.5 eV. Within 1.5 eV of the Fermi level it is lowest (0.39) at +0.90 eV."]}, "run_times": {"this_property": ["Our DFT code, r²SCAN single point with density of states (8 atoms, 8×8×8 k-mesh, 15×15×15 k-mesh for the density of states): 16 s on 16 vCPUs (AMD EPYC)."]}}